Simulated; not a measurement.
{"material": "amorphous Nb₀.₇Si₀.₃O₂.₃₅ on 4H-SiC", "family": "amorphous insulators on GaN and silicon carbide", "design": {"channel": "4H-SiC", "host": "Nb", "guest": "Si", "share": 0.3, "nitrogen": 0}, "what": "one cell of amorphous Nb₀.₇Si₀.₃O₂.₃₅", "formula": "Nb22O73Si9", "method": "Quenched from the melt with the learned potential PET-MAD, which also gave the vibrations, and relaxed with its cell in r²SCAN (our DFT code). The gap with vibrations is from one snapshot, so its difference from the gap at rest is noisy. A gap is at Γ. It passes over one filled level for every 20 anions, and up to as many empty ones that are spread over fewer than ten atoms. Our DFT code is version 0.2.0, and VASP is version 6.6.1, in our patched build r10. PET-MAD gives forces in two ways, as the gradient of its energy and by a quicker direct prediction, which needn't agree with it. This cell was quenched with the gradient, and the glasses in the method's own check against measurements with the direct forces. The optical permittivity is from r²SCAN in VASP.", "check_against_measurements": {"summary": "Barriers for holes were compared with 18 photoemission values from three groups, mostly of simple oxides on GaN. A change of insulator within one group's values was 0.63 eV off, against 1.03 eV for predicting no change, but among the metal oxides alone it was hardly better than predicting no change. Barriers for electrons failed the same check (1.6 eV off, no better than no change), and oxynitrides, the interface's own dipole and the other properties are unchecked.", "properties": {"barrier for holes": {"bar": "missed, with an error in a change of 0.63 eV, where 0.5 was allowed and predicting no change gives 1.03", "least_change_taken_as_resolved": "0.65 eV"}}, "failed": {"barrier for electrons": "an error in a change of 1.63 eV, against a bar of 0.50 and 1.60 for predicting no change"}}, "known_limit": "Against 12 measured cases on GaN and SiC, ten of this method's conduction edges were within about 0.8 eV, as often high as low. MgO's was about 3 eV too low, and that of an oxide of Al and Ti 1.5 eV too high. So a change in the barrier for electrons between insulators was no better than predicting none.", "caveats": ["By our own rule, a cell is partly crystallised if its cations' strongest Bragg peak is over half a perfect crystal's. Glassy ones have 0.15 to 0.4 of it, and some lie between.", "The hybrid's gaps of these glasses can miss those of real films by about 2 eV either way. Silica's is 9.9 eV against a measured 8.9 (Afanas'ev and Stesmans, 2000), and MgO's barriers on GaN are 2.3 eV for holes and 0.1 for electrons, against a measured 1.2 and 2.8 (Supardan and colleagues, 2019)."], "quench_ps": 14.1, "partly_crystallised": false, "density_g_cm3": 3.196, "optical_permittivity_zz": 3.363, "gap_ev": {"r2scan": 3.459, "hse06": 4.49, "dielectric_dependent_pbe0": 5.684, "dielectric_dependent_pbe0_with_vibrations": 5.415}, "cations": {"Nb": {"anions_around": 4.909, "median_bond_angstrom": 1.918}, "Si": {"anions_around": 4.0, "median_bond_angstrom": 1.616}}, "largest_force_left_ev_angstrom": 0.051, "structure_from_learned_potential": {"lattice_angstrom": [[12.188, 0.0, 0.0], [0.0, 12.188, 0.0], [0.0, 0.0, 12.188]], "sites_fractional": [["O", 0.6818, 0.5234, 0.9535], ["Nb", 0.6392, 0.1877, 0.4122], ["Nb", 0.6083, 0.6538, 0.5943], ["O", 0.0689, 0.8957, 0.6537], ["Nb", 0.8323, 0.7558, 0.204], ["O", 0.1753, 0.1941, 0.202], ["O", 0.7639, 0.8524, 0.4794], ["Nb", 0.6858, 0.3732, 0.9902], ["O", 0.4807, 0.6309, 0.644], ["O", 0.3632, 0.4283, 0.2264], ["Nb", 0.0629, 0.4201, 0.9603], ["O", 0.7579, 0.9278, 0.891], ["O", 0.1997, 0.3595, 0.3443], ["O", 0.306, 0.3831, 0.6424], ["O", 0.5985, 0.9424, 0.3725], ["Nb", 0.263, 0.3599, 0.4868], ["O", 0.6546, 0.5361, 0.4996], ["O", 0.0485, 0.704, 0.7482], ["Nb", 0.0073, 0.6291, 0.4042], ["O", 0.2135, 0.7712, 0.1321], ["O", 0.98, 0.5195, 0.2845], ["Nb", 0.4514, 0.9804, 0.3193], ["O", 0.0683, 0.7252, 0.9587], ["O", 0.1146, 0.36, 0.5497], ["O", 0.9394, 0.4564, 0.0585], ["O", 0.633, 0.3403, 0.4163], ["O", 0.3018, 0.2126, 0.4823], ["O", 0.0488, 0.7115, 0.5336], ["O", 0.1751, 0.8929, 0.3195], ["O", 0.4623, 0.1667, 0.6448], ["Si", 0.0138, 0.7744, 0.6427], ["Si", 0.0001, 0.665, 0.8639], ["Si", 0.5441, 0.0229, 0.0506], ["O", 0.5172, 0.1442, 0.3452], ["O", 0.93, 0.3098, 0.2291], ["O", 0.9458, 0.51, 0.5026], ["O", 0.7097, 0.5862, 0.7142], ["Si", 0.6577, 0.8288, 0.4014], ["O", 0.7971, 0.9851, 0.6441], ["Nb", 0.631, 0.8946, 0.8356], ["O", 0.4642, 0.1151, 0.0016], ["O", 0.3155, 0.059, 0.2895], ["O", 0.1425, 0.6617, 0.3425], ["O", 0.7671, 0.1729, 0.7319], ["O", 0.5454, 0.3106, 0.9906], ["Si", 0.646, 0.4718, 0.3838], ["Nb", 0.2424, 0.3315, 0.1877], ["O", 0.6724, 0.8065, 0.6754], ["O", 0.9071, 0.7233, 0.3484], ["Nb", 0.3562, 0.101, 0.58], ["Nb", 0.2521, 0.7576, 0.2734], ["O", 0.7577, 0.4792, 0.3128], ["Si", 0.4298, 0.2407, 0.9868], ["O", 0.01, 0.2932, 0.9033], ["O", 0.6212, 0.7364, 0.8747], ["Nb", 0.9131, 0.1804, 0.2991], ["O", 0.2451, 0.0579, 0.6903], ["O", 0.7613, 0.1475, 0.3295], ["Si", 0.4054, 0.5149, 0.3169], ["O", 0.82, 0.6198, 0.1449], ["O", 0.5381, 0.9281, 0.9537], ["O", 0.8846, 0.0878, 0.164], ["O", 0.0075, 0.1148, 0.7633], ["O", 0.9154, 0.2587, 0.4467], ["Si", 0.7789, 0.859, 0.61], ["Nb", 0.7253, 0.6318, 0.8539], ["O", 0.9209, 0.327, 0.6866], ["O", 0.579, 0.7485, 0.4715], ["Nb", 0.1676, 0.0386, 0.255], ["O", 0.7034, 0.769, 0.2921], ["O", 0.3847, 0.8465, 0.3063], ["Nb", 0.8914, 0.215, 0.8178], ["Nb", 0.9646, 0.3641, 0.5476], ["O", 0.6719, 0.0626, 0.0562], ["Nb", 0.1154, 0.0037, 0.7553], ["Nb", 0.8234, 0.0143, 0.0466], ["Nb", 0.8702, 0.4639, 0.1973], ["O", 0.5394, 0.5138, 0.3173], ["O", 0.1457, 0.9824, 0.1159], ["O", 0.9561, 0.9343, 0.9981], ["O", 0.6085, 0.0166, 0.7374], ["Nb", 0.329, 0.3932, 0.7975], ["O", 0.4086, 0.9962, 0.4841], ["O", 0.5022, 0.9846, 0.169], ["Si", 0.7039, 0.0782, 0.6671], ["O", 0.0112, 0.5339, 0.868], ["O", 0.4293, 0.4871, 0.8279], ["O", 0.3446, 0.2753, 0.0803], ["O", 0.7846, 0.3207, 0.8912], ["Nb", 0.0729, 0.8535, 0.0504], ["O", 0.6608, 0.1245, 0.5505], ["O", 0.986, 0.7997, 0.1624], ["O", 0.7417, 0.3677, 0.1258], ["O", 0.3543, 0.6342, 0.2912], ["O", 0.8612, 0.1211, 0.933], ["O", 0.7861, 0.8703, 0.1115], ["O", 0.8675, 0.6884, 0.8759], ["O", 0.3656, 0.4671, 0.438], ["O", 0.8824, 0.7872, 0.6468], ["O", 0.3747, 0.2597, 0.8674], ["O", 0.1413, 0.9379, 0.882], ["O", 0.2005, 0.4276, 0.88], ["O", 0.1479, 0.4075, 0.0965], ["O", 0.0342, 0.0899, 0.3324]]}, "structure_after_r2scan": {"lattice_angstrom": [[12.142, -0.135, 0.139], [-0.135, 12.355, 0.054], [0.139, 0.054, 12.002]], "sites_fractional": [["O", 0.6771, 0.5184, 0.9568], ["Nb", 0.6341, 0.1985, 0.4149], ["Nb", 0.5986, 0.6539, 0.595], ["O", 0.0635, 0.9011, 0.652], ["Nb", 0.8326, 0.7489, 0.203], ["O", 0.1744, 0.1893, 0.2046], ["O", 0.7565, 0.8458, 0.4721], ["Nb", 0.6887, 0.3699, 0.9898], ["O", 0.4711, 0.6275, 0.6497], ["O", 0.3618, 0.433, 0.2162], ["Nb", 0.0728, 0.4205, 0.9568], ["O", 0.757, 0.931, 0.8913], ["O", 0.2049, 0.3528, 0.3456], ["O", 0.3251, 0.3864, 0.6405], ["O", 0.5952, 0.9316, 0.3595], ["Nb", 0.2713, 0.3667, 0.4879], ["O", 0.6442, 0.5412, 0.4955], ["O", 0.0434, 0.7089, 0.7436], ["Nb", 0.0058, 0.6287, 0.4053], ["O", 0.2151, 0.7799, 0.1257], ["O", 0.9801, 0.515, 0.2878], ["Nb", 0.4469, 0.9794, 0.3271], ["O", 0.0632, 0.7304, 0.9578], ["O", 0.125, 0.3747, 0.5555], ["O", 0.9466, 0.4569, 0.0562], ["O", 0.6139, 0.3478, 0.415], ["O", 0.3146, 0.2218, 0.4854], ["O", 0.0468, 0.72, 0.5277], ["O", 0.167, 0.8871, 0.3172], ["O", 0.4632, 0.1714, 0.6544], ["Si", 0.0088, 0.7803, 0.6389], ["Si", 0.0014, 0.6641, 0.8632], ["Si", 0.5381, 0.0183, 0.051], ["O", 0.5211, 0.1408, 0.3433], ["O", 0.9351, 0.3088, 0.226], ["O", 0.9471, 0.5129, 0.5097], ["O", 0.7016, 0.589, 0.7132], ["Si", 0.65, 0.8202, 0.3951], ["O", 0.7925, 0.9847, 0.6295], ["Nb", 0.6305, 0.8923, 0.8375], ["O", 0.4656, 0.1089, 0.9927], ["O", 0.3067, 0.0554, 0.3088], ["O", 0.1423, 0.6579, 0.3378], ["O", 0.7754, 0.1629, 0.7347], ["O", 0.5507, 0.3012, 0.9924], ["Si", 0.6385, 0.4764, 0.3792], ["Nb", 0.2443, 0.3256, 0.1877], ["O", 0.6662, 0.8068, 0.6745], ["O", 0.9031, 0.7166, 0.3486], ["Nb", 0.3602, 0.1082, 0.5825], ["Nb", 0.2497, 0.7587, 0.2683], ["O", 0.7554, 0.477, 0.312], ["Si", 0.4333, 0.2334, 0.9859], ["O", 0.0158, 0.296, 0.9001], ["O", 0.6253, 0.736, 0.881], ["Nb", 0.9169, 0.1834, 0.3018], ["O", 0.2435, 0.0608, 0.6889], ["O", 0.7621, 0.1667, 0.3363], ["Si", 0.4044, 0.5223, 0.3032], ["O", 0.8251, 0.6152, 0.1407], ["O", 0.5345, 0.9217, 0.9573], ["O", 0.8794, 0.0845, 0.1734], ["O", 0.0094, 0.1129, 0.7685], ["O", 0.9297, 0.2637, 0.4486], ["Si", 0.7729, 0.8584, 0.6034], ["Nb", 0.721, 0.6281, 0.8557], ["O", 0.9254, 0.3258, 0.6883], ["O", 0.5655, 0.7481, 0.4726], ["Nb", 0.1627, 0.0351, 0.2615], ["O", 0.6981, 0.754, 0.2899], ["O", 0.3761, 0.8472, 0.3202], ["Nb", 0.8944, 0.2136, 0.8226], ["Nb", 0.9731, 0.3686, 0.5501], ["O", 0.6671, 0.0539, 0.0643], ["Nb", 0.1138, 0.0039, 0.756], ["Nb", 0.8205, 0.0115, 0.0544], ["Nb", 0.8731, 0.4627, 0.1958], ["O", 0.5392, 0.5214, 0.305], ["O", 0.1457, 0.9844, 0.1172], ["O", 0.9544, 0.9395, 0.0004], ["O", 0.6085, 0.0137, 0.738], ["Nb", 0.3444, 0.3927, 0.7977], ["O", 0.4199, 0.0013, 0.494], ["O", 0.4833, 0.986, 0.1695], ["Si", 0.7049, 0.0768, 0.6653], ["O", 0.0265, 0.537, 0.8664], ["O", 0.4518, 0.4776, 0.8325], ["O", 0.3507, 0.2652, 0.0852], ["O", 0.7885, 0.3234, 0.8863], ["Nb", 0.0738, 0.8601, 0.0458], ["O", 0.6601, 0.1342, 0.5535], ["O", 0.9842, 0.8017, 0.1607], ["O", 0.7465, 0.3646, 0.1256], ["O", 0.3549, 0.639, 0.2731], ["O", 0.8591, 0.1268, 0.944], ["O", 0.7855, 0.867, 0.116], ["O", 0.867, 0.6758, 0.8759], ["O", 0.363, 0.4805, 0.4295], ["O", 0.8767, 0.7905, 0.6416], ["O", 0.3769, 0.2579, 0.8676], ["O", 0.1414, 0.9357, 0.8834], ["O", 0.2131, 0.4305, 0.8765], ["O", 0.1511, 0.3992, 0.095], ["O", 0.0304, 0.0867, 0.34]]}, "run_times": ["r²SCAN and HSE06 on the channel's crystal in our DFT code (8 atoms): 8 s on 16 vCPUs (Intel Xeon).", "melt and quench of the insulator on the channel with PET-MAD, 10 runs (277 atoms): 745 to 1,932 s each on 16 vCPUs (AMD EPYC, Intel Xeon).", "r²SCAN relaxation of the stack in our DFT code, 10 runs (373 atoms): 228 to 494 s each on 16 vCPUs (AMD EPYC, Intel Xeon).", "melt, quench and vibrations of the glass with PET-MAD, on its energy's gradient, 6 runs (104 atoms): 2,928 to 3,468 s each on 4 vCPUs (AMD EPYC, Intel Xeon).", "r²SCAN relaxation of the glass in our DFT code, 6 runs (104 atoms): 152 to 930 s each on 16 vCPUs (AMD EPYC, Intel Xeon).", "levels of the glass in our DFT code, once with HSE06 and twice with dielectric-dependent PBE0, 6 runs (104 atoms): 268 to 694 s each on 16 vCPUs (AMD EPYC, Intel Xeon)."]}